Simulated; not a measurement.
{"formula": "Hf0.975Si0.025O2", "space_group": "P2_1/c", "property": "random alloy", "of": {"alloy": "Hf1-xSixO2", "x": 0.025}, "method": {"name": "r²SCAN on a special quasirandom cell of 120 atoms, at 0 K and without the entropy of mixing; the gap is HSE06's without spin–orbit coupling, self-consistent on one k-point, plus what a dense mesh adds in the end members, and with degenerate band edges averaged", "program": "Our DFT code, and icet 4.0 for the arrangement"}, "notes": ["A point with no name holds a band edge of an end member, and in the alloy may lie on a valley's slope.", "In our tests two codes' mixing energies differed by up to 1.3 meV per atom, which here would be 0.16 eV in the interaction parameter.", "The cell holds a single Si atom, so it shows an isolated impurity and no clusters.", "The distances are means over each shared site's 7 nearest atoms.", "The formation energy is relative to hcp Hf, diamond Si and O₂ molecules.", "Our list of phases has no other structure of this formula, so none was compared.", "Coordinates of k are in the reciprocal axes of the conventional cell."], "values": {"band_gap_eV": 5.68, "band_gap_with_spin_orbit_eV": 5.68, "gap_type": "indirect", "valence_top_at": "Γ", "conduction_bottom_at": "zone-boundary point k = (0.5, 0, 0)", "least_direct_gap_eV": 5.78, "gaps_to_the_conduction_edge_at_other_points_eV": {"near k = (0.45, 0, 0.13)": 5.7}, "bowing_at_this_x_eV": null, "end_members_gaps_in_this_structure_eV": {"HfO2": 5.69}, "mixing_energy_meV_per_atom": 15.7, "interaction_parameter_eV_per_shared_site": 1.934, "formation_energy_eV_per_atom": -3.762, "density_g_per_cm3": 9.95, "volume_Å3_per_atom": 11.5, "volume_above_vegards_law_percent": 0.6, "mean_nearest_neighbour_distances_Å": {"Hf–O": 2.15, "Si–O": 2.04}}, "structure": {"cell": {"a": 5.106, "b": 5.156, "c": 5.312, "beta": 99.36}, "sites": [[{"Hf": 0.975, "Si": 0.025}, "4e", 0.2253, 0.0422, 0.2911], ["O", "4e", 0.0515, 0.7433, 0.5292], ["O", "4e", 0.4333, 0.1747, 0.6479]], "relaxed_in": "r²SCAN", "starting_structure": "one between the relaxed HfO2 and SiO2, both begun in the structure of HfO2, which is a measured one from the Crystallography Open Database"}, "ground_state": {"method": "r²SCAN", "program": "our DFT code", "energy_above_hull_meV_per_atom": 23}, "repeats": [{"of": "a random alloy's supercell", "report": ["Where the record gives no value, any figure that this repeat has for it isn't a value either.", "VASP and our DFT code each calculated the alloy's cell and its end members' again in r²SCAN, with the atoms held. The cell had fewer k-points than for its values, whose error the two codes share.", "VASP's mixing energy is 0.2 meV per atom higher, and its forces on the cell differ by up to 0.05 eV/Å.", "On those k-points the cell's gap is 4.54 eV in VASP, and 4.58 in our DFT code. HSE06 wasn't repeated."], "run_times": {"this_calculation": ["Our DFT code, r²SCAN single point with band energies (120 atoms, 1 k-point, bands at 2 k-points): 37 s on 16 vCPUs (AMD EPYC).", "Our DFT code, r²SCAN single point with band energies, 2 runs (12 atoms, bands at 2 k-points): 10 s (420 k-points) and 11 s (280 k-points) on 4 vCPUs (AMD EPYC)."]}}], "notes_on_the_results": {"notes": ["The bowing has no value, since the end members' structures differ too much. Taken as they stand, the gaps would give 4.88 eV.", "That figure is of the gap from Γ to zone-boundary point k = (0.5, 0, 0), which is 5.69 eV in HfO2 and 10.01 in SiO2.", "In the form that it relaxes to, SiO2 has a gap of 7.86 eV.", "SiO2 relaxes far from this structure, into space group Pbcn, and the mixing energy and Vegard's law are taken from that form.", "Among measured and predicted phases the hull is of HfO2 (P2_1/c) and HfSiO4 (I4_1/amd), and lies 7 meV per atom below those end members.", "The structure is the supercell's average, in HfO2's symmetry, and the atoms lie up to 0.50 Å from its sites. A learned potential took the relaxation's first steps, and DFT finished it."], "on_the_method": {"known_error": "In our tests on crystals other than halides to which it gave 4 to 6 eV, HSE06 missed 14 measured band gaps by 0.4 eV on average, nearly always too narrow, and 28 edges of absorption by as much, either way."}}, "run_times": {"this_property": ["Our DFT code, r²SCAN single point, 8 runs (12 atoms): from 6 s (80 k-points) to 20 s (280 k-points) on 4 vCPUs, summing to 82 s.", "Our DFT code, r²SCAN relaxation, 5 runs (12 atoms): from 5 s (72 k-points, 2 steps) to 15 s (72 k-points, 6 steps) on 4 vCPUs, summing to 45 s.", "Our DFT code, r²SCAN relaxation (120 atoms, 2×2×2 k-mesh, 6 steps): 2.4 min on 16 vCPUs (AMD EPYC).", "Our DFT code, r²SCAN single point with band energies, 2 runs: 8 s (12 atoms, 72 k-points, bands at 147 k-points) and 40 s (120 atoms, 1 k-point, bands at 4 k-points) on 16 vCPUs.", "Our DFT code, r²SCAN single point with band energies, 7 runs (12 atoms): from 4 s (10 k-points, bands at 5 k-points) to 12 s (72 k-points, bands at 11 k-points) on 4 vCPUs, summing to 56 s.", "Our DFT code, r²SCAN+SOC single point with band energies (12 atoms, 48 k-points, bands at 15 k-points): 9 s on 16 vCPUs (Intel Xeon).", "Our DFT code, r²SCAN+SOC single point with band energies, 2 runs (12 atoms, 10 k-points, bands at 5 k-points): 7 to 15 s each on 4 vCPUs (AMD EPYC).", "The learned potential PET-MAD, first guess at the structure, which DFT may not use (12 atoms): 11 s on 4 vCPUs (AMD EPYC).", "The learned potential PET-MAD, relaxations of the shaken end members, with the choice of their supercell (120 atoms): 48 s on 4 vCPUs (Intel Xeon).", "Our DFT code, HSE06 single point with band energies, 4 runs (12 atoms, bands at 5 k-points): from 10 s (54 k-points) to 15 s (10 k-points) on 16 vCPUs (AMD EPYC), summing to 49 s.", "icet and the learned potential PET-MAD, search for a special quasirandom structure, and its relaxation to start DFT from (120 atoms): 86 s on 4 vCPUs (Intel Xeon).", "Our DFT code, HSE06 single point with unfolded bands (120 atoms, 1 k-point, bands at 4 k-points): 60 min on 16 vCPUs (AMD EPYC).", "Together these used 17 vCPU-hours.", "Of these, the runs added for a random alloy's supercell (methods run: r²SCAN, a learned potential, HSE06, r²SCAN+SOC) used 17 vCPU-hours.", "A calculation may also rest on runs that weren't added for it.", "Its runs, timed or not, include those on its pure end members."]}}